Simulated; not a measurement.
{"material": "amorphous SiO₂/largely crystalline HfO₂ with an oxide layer of 75% Ge and 25% In", "family": "dipole layers between amorphous silica and largely crystalline hafnia", "design": {"dopant": "In", "codopant": "Ge", "share": 75}, "added_cations_1e14_per_cm2": {"Ge": 5.44, "In": 1.81}, "method": "Learned potentials made this structure. NEP89 quenched the two films, and PET-MAD relaxed them, and then, with every mass set to 25 u, melted the middle of the stack at 5000 K, held it at 3200 K for 4.5 ps, cooled it to 1400 K in 9 ps and then to 100 K, and relaxed it. r²SCAN at 500 eV (PAW, Γ point, dipole correction) then relaxed it for up to 12 steps, towards 0.12 eV/Å. Atoms tagged 0 stayed where the potentials put them, and those tagged 2 moved as one body. The undoped stacks' and crystalline oxides' values were calculated beforehand in the DFT code, with the same PAW files. A threshold shift is the vacuum step of a blank, which is the same stack with a layer of HfO₂, less this stack's.", "check_against_measurements": "This method missed its check: for six elements, differences between mean shifts were 0.32 V off, where 0.25 was allowed and predicting no change gives 0.44. That supports a large change's direction, and not its size. The other quantities are unchecked. No measured shift was compared for Ge. No measured shift was compared for In.", "limits": "There is no silicon channel, gate metal or fixed charge, and the layer was put at the interface by hand. The potentials have no explicit long-range electrostatics. PET-MAD's energies favour large dipoles more than r²SCAN's do, so it probably exaggerates differences between layers. The slab's free faces can set its gap. The melt's height is fixed by an assumed volume for each oxide, which the added thickness mostly repeats.", "note": "This is one small glass. Its step scatters from glass to glass by 0.6 to 1.2 V, depending on the layer, so only the mean of many is a prediction. A state's shares are as the DFT code divides it among the atoms, and another division would give other shares.", "zero_of_the_shifts": "The blank only adds HfO₂ to HfO₂, which should shift nothing, yet its vacuum step lies 0.26 ± 0.05 V from that of the stack with no layer, for an unknown cause. So the zero of these shifts is unsure by about that much, and those from the blank were mostly more negative than the measured ones. This layer's mean shift is negative from the blank and positive from the stack with no layer, so the calculation doesn't show which way it moves a threshold.", "threshold_shift_of_all_cells_V": {"mean": -0.107, "standard_error": 0.071, "cells": 124, "mean_from_the_stack_with_no_layer": 0.168}, "r2SCAN": {"vacuum_step_hafnia_less_silica_eV": -1.321, "slab_gap_eV": 3.83, "highest_filled_state_shares": {"O": 0.95, "Si": 0.0, "Hf": 0.05, "In": 0.0, "Ge": 0.0}, "lowest_empty_state_shares": {"O": 0.59, "Si": 0.06, "Hf": 0.06, "In": 0.08, "Ge": 0.21}, "threshold_shift_V": -0.25, "largest_force_left_eV_per_angstrom": 0.101, "dopants": {"Ge": {"effective_coordination_number": 4.15, "oxygen_bond_angstrom": 1.777, "share_of_its_oxygens_on_Si": 0.65, "share_of_its_oxygens_on_Hf": 0.26}, "In": {"effective_coordination_number": 4.49, "oxygen_bond_angstrom": 2.096, "share_of_its_oxygens_on_Si": 0.33, "share_of_its_oxygens_on_Hf": 0.67}}, "Si_O_Si_bridges": 38, "oxygens_on_one_Si": 20, "O_O_bonds": 0}, "structure_from_the_learned_potentials": {"cell_angstrom": [10.5, 10.5, 29.0], "elements": "O Si Si O O Si Si O O Si O O O O O O Si Si O O O O O Si O O O O O Si O O Si Si Si O O O O O Si O Si O O Si O Si O O O O O O Si Si Si O Si O Si O O O O O Si Si Si O O O O O O O Hf O O Hf Hf O Hf O Hf O O Hf O O O Hf O O Hf O Hf O O Hf O O O O Hf O O O Hf Hf O O O Hf O Hf O Hf O O O Hf O Hf O Hf O O O Hf O O Hf O O Hf O Hf O O O Hf O O O O In O O Ge O O O O O O In O Ge Ge O O Ge Ge Ge O O", "tags": "01110110100100100000110011110000010110001101001101000110001101001101100012212112121121211212222111121122221221122221211121122112121112212211212211111111111111111111111", "positions_angstrom": [[3.617, 1.126, 7.394], [0.188, 1.21, 11.762], [1.708, 7.472, 15.382], [7.461, 0.734, 9.973], [2.63, 7.328, 5.568], [9.912, 3.522, 13.378], [3.264, 1.268, 11.411], [6.095, 4.151, 5.804], [2.606, 8.808, 15.684], [1.507, 3.139, 6.19], [9.418, 0.23, 6.021], [1.333, 8.007, 9.71], [2.141, 4.634, 5.951], [0.182, 6.115, 6.013], [6.042, 2.852, 10.152], [10.441, 2.784, 5.858], [6.279, 2.517, 5.995], [1.749, 6.162, 6.344], [7.219, 9.412, 6.873], [8.988, 1.961, 7.944], [10.464, 2.551, 14.504], [4.772, 0.063, 15.642], [2.459, 2.173, 5.294], [8.832, 9.543, 6.974], [8.257, 3.76, 13.62], [3.704, 4.506, 17.98], [6.803, 6.576, 10.3], [9.824, 0.423, 12.903], [9.32, 8.074, 6.578], [2.61, 7.685, 8.663], [4.846, 8.746, 6.334], [6.202, 2.205, 7.594], [6.778, 5.261, 6.795], [5.498, 6.708, 15.07], [9.443, 6.507, 6.949], [10.08, 1.004, 10.286], [6.723, 1.88, 12.341], [1.699, 2.822, 7.785], [9.465, 6.393, 8.581], [7.808, 2.2, 5.543], [7.831, 7.43, 11.232], [4.611, 7.219, 11.335], [3.26, 8.761, 6.111], [9.202, 7.92, 10.54], [5.09, 1.649, 5.278], [9.194, 1.832, 6.319], [2.835, 1.87, 9.963], [9.213, 10.422, 14.305], [9.324, 9.931, 8.472], [10.377, 2.806, 11.999], [3.969, 6.852, 8.977], [2.619, 8.9, 7.588], [6.53, 4.688, 8.295], [9.099, 8.785, 14.158], [6.251, 1.405, 10.855], [3.077, 2.262, 8.421], [6.088, 8.315, 7.24], [6.265, 6.781, 6.75], [10.428, 7.08, 9.853], [5.5, 8.887, 17.608], [3.602, 1.123, 5.763], [4.787, 0.628, 10.98], [8.343, 5.433, 6.45], [1.749, 6.509, 7.951], [0.377, 6.026, 11.027], [8.103, 6.601, 12.653], [5.746, 3.326, 8.672], [8.92, 0.841, 9.189], [5.342, 7.222, 9.876], [5.972, 8.356, 8.873], [3.092, 10.142, 5.26], [4.138, 3.494, 8.521], [0.114, 9.306, 18.316], [0.381, 7.899, 21.716], [0.43, 9.65, 23.671], [6.512, 1.003, 17.875], [1.796, 9.649, 22.196], [6.43, 8.114, 14.881], [1.472, 2.621, 19.985], [7.045, 2.642, 22.214], [5.58, 8.144, 19.632], [5.633, 0.897, 21.726], [7.892, 2.398, 18.554], [4.211, 9.534, 19.752], [9.636, 4.393, 23.306], [3.742, 0.8, 18.086], [8.488, 9.646, 23.736], [5.265, 4.445, 19.518], [1.243, 1.238, 17.706], [8.156, 4.392, 21.928], [4.247, 2.682, 19.585], [7.044, 6.143, 22.214], [3.231, 9.647, 23.73], [8.49, 6.146, 23.736], [1.795, 2.648, 22.193], [6.768, 9.718, 20.098], [1.049, 7.828, 19.467], [1.805, 6.012, 20.082], [6.419, 5.487, 14.645], [7.048, 9.644, 22.21], [9.111, 4.017, 19.214], [10.047, 6.478, 19.108], [5.674, 2.642, 23.687], [5.629, 4.392, 21.728], [1.794, 6.149, 22.196], [2.911, 7.899, 21.912], [6.891, 6.283, 20.012], [8.159, 7.894, 21.923], [9.635, 7.895, 23.306], [2.813, 2.644, 18.015], [8.572, 2.749, 16.672], [5.63, 7.888, 21.727], [8.489, 2.642, 23.74], [9.637, 0.896, 23.305], [5.675, 6.14, 23.687], [0.542, 0.717, 19.502], [0.379, 4.397, 21.714], [5.267, 0.796, 19.613], [7.734, 0.368, 14.807], [5.888, 2.936, 14.705], [0.432, 2.648, 23.672], [4.261, 1.772, 14.722], [6.687, 2.585, 20.141], [4.378, 4.396, 23.308], [5.674, 9.644, 23.677], [0.54, 4.498, 19.533], [8.232, 9.01, 17.007], [2.913, 0.896, 21.91], [2.655, 7.806, 18.165], [4.378, 7.895, 23.308], [4.534, 6.384, 19.15], [5.483, 4.55, 12.252], [8.254, 5.743, 18.601], [2.909, 4.401, 21.912], [0.431, 6.146, 23.672], [6.697, 10.098, 16.381], [0.384, 0.902, 21.714], [4.379, 0.895, 23.307], [6.669, 4.241, 18.097], [10.204, 0.036, 15.645], [8.162, 0.895, 21.92], [3.627, 9.496, 17.273], [3.232, 2.647, 23.723], [3.232, 6.149, 23.727], [3.654, 1.953, 12.839], [4.317, 6.76, 13.964], [0.116, 2.392, 16.443], [1.054, 3.874, 17.721], [7.131, 8.74, 12.003], [4.328, 5.885, 12.46], [2.343, 6.155, 16.137], [1.604, 9.639, 20.17], [0.245, 7.696, 16.098], [0.091, 4.971, 13.53], [1.48, 7.265, 13.755], [1.75, 0.69, 11.818], [7.526, 4.3, 15.83], [9.206, 1.121, 19.161], [3.499, 6.228, 17.53], [9.932, 9.093, 16.714], [4.938, 6.643, 16.561], [3.058, 2.522, 15.994], [1.172, 5.965, 12.607], [7.646, 8.05, 13.582], [6.552, 3.454, 13.127], [8.324, 5.952, 16.728], [2.733, 5.228, 12.219]]}, "structure_after_r2SCAN": {"cell_angstrom": [10.5, 10.5, 29.0], "elements": "O Si Si O O Si Si O O Si O O O O O O Si Si O O O O O Si O O O O O Si O O Si Si Si O O O O O Si O Si O O Si O Si O O O O O O Si Si Si O Si O Si O O O O O Si Si Si O O O O O O O Hf O O Hf Hf O Hf O Hf O O Hf O O O Hf O O Hf O Hf O O Hf O O O O Hf O O O Hf Hf O O O Hf O Hf O Hf O O O Hf O Hf O Hf O O O Hf O O Hf O O Hf O Hf O O O Hf O O O O In O O Ge O O O O O O In O Ge Ge O O Ge Ge Ge O O", "tags": "01110110100100100000110011110000010110001101001101000110001101001101100012212112121121211212222111121122221221122221211121122112121112212211212211111111111111111111111", "positions_angstrom": [[3.617, 1.126, 7.394], [0.344, 1.159, 11.681], [2.006, 7.344, 15.292], [7.564, 0.764, 10.026], [2.63, 7.328, 5.568], [10.134, 3.446, 13.294], [3.378, 1.224, 11.388], [6.095, 4.151, 5.804], [2.871, 8.7, 15.582], [1.507, 3.139, 6.19], [9.418, 0.23, 6.021], [1.35, 8.026, 9.702], [2.141, 4.634, 5.951], [0.182, 6.115, 6.013], [6.072, 2.843, 10.138], [10.441, 2.784, 5.858], [6.279, 2.517, 5.995], [1.749, 6.162, 6.344], [7.219, 9.412, 6.873], [8.988, 1.961, 7.944], [10.783, 2.474, 14.368], [5.053, -0.058, 15.558], [2.459, 2.173, 5.294], [8.832, 9.543, 6.974], [8.485, 3.615, 13.558], [4.044, 4.354, 17.888], [6.824, 6.551, 10.234], [9.985, 0.379, 12.822], [9.32, 8.074, 6.578], [2.61, 7.685, 8.663], [4.846, 8.746, 6.334], [6.202, 2.205, 7.594], [6.778, 5.261, 6.795], [5.802, 6.508, 14.975], [9.443, 6.507, 6.949], [10.213, 0.964, 10.214], [6.758, 1.919, 12.356], [1.699, 2.822, 7.785], [9.465, 6.393, 8.581], [7.808, 2.2, 5.543], [7.881, 7.372, 11.156], [4.67, 7.212, 11.327], [3.26, 8.761, 6.111], [9.249, 7.92, 10.5], [5.09, 1.649, 5.278], [9.194, 1.832, 6.319], [2.909, 1.844, 9.96], [9.453, 10.28, 14.208], [9.324, 9.931, 8.472], [10.573, 2.765, 11.888], [3.969, 6.852, 8.977], [2.619, 8.9, 7.588], [6.53, 4.688, 8.295], [9.371, 8.647, 13.998], [6.327, 1.424, 10.871], [3.077, 2.262, 8.421], [6.088, 8.315, 7.24], [6.265, 6.781, 6.75], [10.467, 7.07, 9.829], [5.748, 8.71, 17.475], [3.602, 1.123, 5.763], [4.89, 0.587, 10.952], [8.343, 5.433, 6.45], [1.749, 6.509, 7.951], [0.458, 6.009, 10.978], [8.237, 6.494, 12.524], [5.746, 3.326, 8.672], [8.983, 0.848, 9.191], [5.357, 7.21, 9.855], [5.972, 8.356, 8.873], [3.092, 10.142, 5.26], [4.138, 3.494, 8.521], [0.448, 9.165, 18.193], [0.762, 7.754, 21.586], [0.811, 9.506, 23.541], [6.865, 0.844, 17.766], [2.177, 9.504, 22.066], [6.718, 7.917, 14.833], [1.834, 2.475, 19.856], [7.426, 2.497, 22.085], [5.911, 8.005, 19.514], [6.014, 0.752, 21.596], [8.27, 2.234, 18.426], [4.578, 9.405, 19.689], [10.017, 4.248, 23.177], [4.095, 0.674, 18.013], [8.869, 9.501, 23.607], [5.633, 4.298, 19.406], [1.587, 1.081, 17.591], [8.537, 4.247, 21.798], [4.61, 2.549, 19.506], [7.426, 5.998, 22.084], [3.612, 9.502, 23.601], [8.871, 6.001, 23.606], [2.176, 2.503, 22.064], [7.138, 9.551, 19.959], [1.388, 7.688, 19.354], [2.152, 5.873, 19.949], [6.73, 5.297, 14.48], [7.429, 9.499, 22.08], [9.452, 3.881, 19.086], [10.389, 6.334, 18.982], [6.056, 2.497, 23.557], [6.01, 4.247, 21.598], [2.175, 6.004, 22.066], [3.292, 7.754, 21.782], [7.254, 6.126, 19.883], [8.54, 7.749, 21.793], [10.016, 7.75, 23.176], [3.157, 2.505, 17.96], [8.965, 2.603, 16.565], [6.011, 7.743, 21.598], [8.87, 2.497, 23.61], [10.018, 0.751, 23.175], [6.056, 5.996, 23.557], [0.886, 0.566, 19.384], [0.76, 4.252, 21.585], [5.633, 0.658, 19.506], [7.974, 0.194, 14.724], [6.103, 2.865, 14.722], [0.813, 2.503, 23.542], [4.522, 1.646, 14.639], [7.064, 2.447, 20.01], [4.759, 4.251, 23.179], [6.055, 9.5, 23.548], [0.871, 4.366, 19.416], [8.536, 8.855, 16.909], [3.294, 0.752, 21.78], [3.009, 7.669, 18.063], [4.759, 7.75, 23.179], [4.877, 6.231, 19.062], [5.606, 4.506, 12.194], [8.608, 5.606, 18.464], [3.29, 4.256, 21.783], [0.812, 6.001, 23.543], [6.971, 9.92, 16.295], [0.765, 0.757, 21.585], [4.76, 0.75, 23.177], [7.014, 4.074, 17.957], [10.479, -0.121, 15.52], [8.542, 0.75, 21.79], [3.898, 9.391, 17.156], [3.613, 2.502, 23.593], [3.613, 6.004, 23.598], [3.772, 1.895, 12.819], [4.568, 6.616, 13.94], [0.535, 2.277, 16.289], [1.403, 3.738, 17.619], [7.223, 8.653, 11.996], [4.451, 5.825, 12.402], [2.681, 6.044, 16.042], [1.969, 9.495, 20.034], [0.534, 7.536, 15.995], [0.258, 4.92, 13.457], [1.76, 7.163, 13.666], [1.886, 0.595, 11.771], [7.808, 4.128, 15.783], [9.55, 0.958, 19.076], [3.841, 6.083, 17.439], [10.233, 8.942, 16.605], [5.316, 6.374, 16.48], [3.312, 2.358, 15.91], [1.324, 5.903, 12.518], [7.884, 7.935, 13.499], [6.718, 3.52, 13.153], [8.633, 5.811, 16.587], [2.87, 5.163, 12.085]]}, "run_times": ["melt and quench of 2 cells with the learned potential PET-MAD, 64 runs (167 atoms): 2,345 to 8,513 s each on 4 vCPUs (AMD EPYC, Intel Xeon).", "r²SCAN relaxation, 126 runs (167 atoms): 116 to 744 s each on 16 vCPUs (AMD EPYC, Intel Xeon).", "HSE06 single point, 4 runs (167 atoms): 436 to 985 s each on 16 vCPUs (AMD EPYC, Intel Xeon).", "r²SCAN relaxation (167 atoms): 988 s on 16 vCPUs (Intel Xeon)."]}